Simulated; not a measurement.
{"formula": "Ni3Si", "space_group": "Pm-3m", "property": "the elastic constants, and the bulk, shear and Young's moduli, in a hybrid", "method": {"name": "small strains in a hybrid, starting from the crystal as relaxed in r²SCANh", "program": "dft", "run_in": "r²SCANh", "in_general": "The crystal is strained slightly along each independent direction, in the hybrid that relaxed it and its own magnetic order. Each cell's atoms are relaxed on a coarse k-mesh, and r²SCAN's change of stress on a fine one corrects for that, except in a magnetic or correlated insulator, or where a strain nearly closes r²SCAN's gap. The moduli are Hill's means at 0 K. The DFT code relaxes the crystal and each strained cell's atoms, and gives the stresses. Our own scripts combine them and fit the constants."}, "caution": "Some of these results are doubtful; see the notes after them.", "structure": {"cell": {"a": 3.451}, "sites": [["Ni", "3c", 0, 0.5, 0.5], ["Si", "1a", 0, 0, 0]], "relaxed_in": "r²SCANh", "starting_structure": "a calculated one from the Materials Project"}, "values": {"bulk_modulus_in_GPa": 247, "shear_modulus_in_GPa": 118, "Young's_modulus_in_GPa": 306}, "notes_on_the_results": {"notes": ["The DFT code strained the relaxed crystal in r²SCANh. Its largest moment is 0.06 μB. Its stresses are corrected for a coarse k-mesh by runs of r²SCAN. r²SCAN has next to no gap there, so that correction is rough. With unscreened exchange a metal's shear constants may be further off.", "Elastic constants in GPa (atoms relaxed under strains of about 2%): C₁₁ = 357, C₁₂ = 192, C₄₄ = 151.", "A polycrystal, by Hill's mean: bulk modulus 247 GPa, shear modulus 118 GPa, Young's modulus 306 GPa, Poisson's ratio 0.29.", "With 864 k-points on the coarse mesh in place of 729, the bulk and shear moduli are 247 and 119 GPa, and single strains' stiffnesses move by up to 1%.", "Held at the hybrid's lattice and not its own, and with its atoms relaxed, r²SCAN gives a bulk modulus of 255 GPa and a shear modulus of 125 GPa."], "on_the_method": {"caveats": ["The DFT code strained the relaxed crystal in r²SCANh. Its largest moment is 0.06 μB. Its stresses are corrected for a coarse k-mesh by runs of r²SCAN.", "r²SCAN has next to no gap there, so that correction is rough. With unscreened exchange a metal's shear constants may be further off.", "With 864 k-points on the coarse mesh in place of 729, the bulk and shear moduli are 247 and 119 GPa, and single strains' stiffnesses move by up to 1%."]}}, "run_times": {"this_calculation": ["r²SCAN relaxation in a fixed cell for the elastic constants, 3 runs (4 atoms, 21×21×21 k-mesh, spin-polarised, 1 step): 57 s to 3.1 min each on 16 vCPUs, summing to 7.0 min.", "r²SCANh relaxation in a fixed cell for the elastic constants, 3 runs (4 atoms, 9×9×9 k-mesh, spin-polarised, 1 step): 1.9 to 12 min each on 16 vCPUs, summing to 24 min.", "r²SCAN single point for the elastic constants, 11 runs (4 atoms, spin-polarised): from 7 s (9×9×9 k-mesh) to 49 s (864 k-points) on 4 vCPUs, summing to 4.6 min.", "r²SCAN single point for the elastic constants, 3 runs (4 atoms, 21×21×21 k-mesh, spin-polarised): 1.8 to 2.6 min each on 16 vCPUs, summing to 6.3 min.", "r²SCANh single point for the elastic constants, 2 runs (4 atoms, 864 k-points, spin-polarised): 3.8 to 4.3 min each on 16 vCPUs (AMD EPYC).", "Together these used 12 vCPU-hours."]}}